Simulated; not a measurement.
{"formula": "Ba3As14", "space_group": "P2_1/c", "property": "point defect", "of": {"defect": "O on As's site", "site": ["As", "4e", 0.3899, 0.5595, 0.8238]}, "method": {"name": "DD-RSH-CAM supercell at one k-point, with the atoms held where r²SCAN+rVV10 left them after a search in PBEsol, and corrected for its size", "program": "VASP 6.6.1, with our DFT code for the band gap and the permittivities, and pydefect 0.10.1 for the correction", "known_error": "Seventeen donors' levels were 0.19 eV from measured ones on average, but the six deeper than 0.1 eV were 0.4 off and the worst 1.7."}, "notes": ["VASP then ran DD-RSH-CAM on four of the defect's structures and on the perfect cell, with the atoms held. Those are the states that were stable in r²SCAN or might become so, and the hybrid hasn't tested any other charge. The valence-band top is the perfect cell's highest level, moved by r²SCAN's step from its k-point to the true top, and the gap of 1.8 eV is DD-RSH-CAM's by our DFT code. DD-RSH-CAM's share of exact exchange falls from 100% at short range to 10% at long range, which is the inverse of the crystal's electronic permittivity, and is half way between at 0.4 Å.", "Only the nearest neighbours are listed, so longer bonds may be left out.", "The remaining notes are on the crystal's structure and ground state.", "The gap in r²SCAN+rVV10 is typically 20 to 30% too narrow, by our tests."], "caution": "Some of these results are doubtful; see the notes after them.", "structure": {"cell": {"a": 6.866, "b": 13.671, "c": 12.18, "beta": 124.09}, "sites": [["Ba", "2a", 0, 0, 0], ["Ba", "4e", 0.1816, 0.1565, 0.3742], ["As", "4e", 0.0409, 0.1437, 0.639], ["As", "4e", 0.2587, 0.2213, 0.1322], ["As", "4e", 0.2932, 0.5031, 0.1855], ["As", "4e", 0.3155, 0.079, 0.8724], ["As", "4e", 0.3438, 0.7183, 0.7202], ["As", "4e", 0.3539, 0.686, 0.5265], ["As", "4e", 0.3899, 0.5595, 0.8238]], "relaxed_in": "r²SCAN+rVV10", "starting_structure": "a measured one from the Crystallography Open Database"}, "values": {"host_band_gap_eV": 1.82, "stable_charges": [1, -1], "further_charges_may_be_stable": true, "transition_levels": [{"charges": "+1/-1", "above_valence_band_eV": 0.97, "below_conduction_band_eV": 0.85}]}, "ground_state": {"method": "r²SCAN+rVV10", "program": "our DFT code", "energy_above_hull_meV_per_atom": 0, "magnetic_order": "none"}, "notes_on_the_results": {"notes": ["Charges from +1 to −1 were calculated, in a supercell of 68 atoms whose images lie 12.2 Å apart. There, at one mean-value k-point, away from Γ, VASP relaxed 14 defect structures with PBEsol, and then, with r²SCAN+rVV10, the best at each charge that the defect held. A relaxation stops, often at its first step in the second functional, once it is predicted to gain under 4 meV more in the first or 8 meV in the second, and that gain is counted. One that runs out of steps may have up to 50 meV left. The size correction (after Kumagai and Oba) uses a static permittivity of 13.7 to 18.0 by axis. Of three sites it is on the one that is lowest at a charge of +1, by 1.13 and 1.34 eV in PBEsol. Its other charges were started only there, and on another site its levels may differ. Of the seven sites that As has, only three were calculated.", "As the Fermi level rises through the gap, the defect's charge goes from +1 to −1. (+1/−1) lies 0.97 eV above the valence-band top and 0.85 eV below the conduction-band bottom. It takes more than one electron at once, but there the charge 0 lies 0.03 eV higher, so near that a negative U isn't shown.", "Counting from the valence-band top, the study from r²SCAN+rVV10's energies, in HSE06's gap of 1.8 eV, has (+1/0) at 0.73 eV; (0/−1) at 0.85 eV. That puts (+1/0) 1.02 eV and (0/−1) 0.91 eV below HSE06's conduction-band bottom. That study's energy at a charge of 0 isn't plain r²SCAN's, whose self-interaction tends to spread a carrier. The trapped hole's energy is taken from its orbital, as calculated in the same structure without that carrier.", "At a charge of +1, it has 2 As at 1.83 to 1.89 Å, where As had 2 As at 2.40 to 2.44 Å, and lies 0.8 Å off the site. At a charge of −1, it has 1 As at 1.78 Å, where As had 2 As at 2.40 to 2.44 Å (of which 1 As is now 3.64 Å away), and lies 0.9 Å off the site, and one Ba atom has moved 1.4 Å towards the defect's site.", "At a charge of −1, DD-RSH-CAM leaves a force of 0.9 eV/Å, net of any in the perfect cell, on an atom, so that state might gain up to some tenths of an eV by relaxing. With self-interaction taken out, the study in r²SCAN traps a hole 0.85 eV from the valence-band top, at a charge of 0. Methods can differ by half an eV or more on such a carrier, even on one structure."]}, "run_times": {"this_property": ["Our DFT code, r²SCAN DFPT permittivity and Born charges with their ground state (34 atoms, 36 k-points, 60-point k-mesh for the density and further k-points of its own for the field's response): 8.8 min on 16 vCPUs (AMD EPYC).", "Our DFT code, RPA@r²SCAN dielectric matrix at one q-point with its ground state (34 atoms, 2 k-points, 3,949 empty bands, 100 eV screening cutoff): 9.8 min on 16 vCPUs (AMD EPYC).", "Our DFT code, DD-RSH-CAM single point (34 atoms, 6 k-points): 3.8 min on 32 vCPUs (AMD EPYC).", "Our DFT code, DD-RSH-CAM's screened stand-in single point with band energies (34 atoms, 6 k-points, bands at 6 k-points): 8.8 min on 32 vCPUs (AMD EPYC).", "Our DFT code, r²SCAN single point (34 atoms, 12 k-points): 34 s on 4 vCPUs (AMD EPYC).", "Our DFT code, r²SCAN single point (34 atoms, 54 k-points): 30 s on 16 vCPUs (AMD EPYC).", "Our DFT code, r²SCAN single point with band energies, 3 runs (34 atoms, 12 k-points): from 56 s (bands at 49 k-points) to 66 s (bands at 55 k-points) on 16 vCPUs (AMD EPYC), summing to 3.1 min.", "Our DFT code, HSE06 single point with band energies (34 atoms, 6 k-points, bands at 6 k-points): 6.6 min on 32 vCPUs (AMD EPYC).", "Our DFT code, r²SCAN single point with band energies (34 atoms, 24 k-points, bands at 4 k-points): 23 s on 16 vCPUs (AMD EPYC).", "Our DFT code, r²SCAN DFPT Γ-point phonons, permittivity and Born charges with their ground state (34 atoms, 36 k-points, 60-point k-mesh for the density and further k-points of its own for the field's response): 13 min on 16 vCPUs (AMD EPYC).", "pydefect, finite-size charge corrections, 37 runs: 2 to 5 s each on 4 vCPUs, summing to 1.9 min.", "Its runs, timed or not, include those on the perfect crystal, and the semilocal search for the defect's structures."]}}